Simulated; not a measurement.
{"formula": "Ca2BN2F", "space_group": "Pnma", "property": "Seebeck coefficient against doping and temperature", "of": {"carriers": "holes"}, "method": {"name": "Boltzmann equation at a constant relaxation time, on HSE06's bands with spin–orbit coupling, as our own script fitted them to its levels and r²SCAN's", "program": "The DFT code and BoltzTraP2 26.3.1", "known_error": "In our only tests with gaps over 1 eV in r²SCAN, on three oxides and TiCoSb, whose gaps reach 2.2 eV, it fell short of all 14 measured coefficients, typically by a third. Our checks add no k-points between the lines that a note describes, so a value can occasionally be off by several times what they show, above all where many bands cross near an edge, as in a supercell."}, "notes": ["Each mass is that of one parabolic band with as many holes and the same conductivity or Seebeck coefficient.", "The values without an axis are for grains of all orientations side by side.", "While one sign of carrier conducts, the coefficient depends on how the relaxation time changes with energy, and not on its length. The second set of values has scattering in proportion to the density of states, which in doped crystals missed measurements by more, nearly always falling short, and sometimes had the wrong sign.", "The highest power factor is sought among the dopings of 10¹⁷ to 10²¹ per cm³ that give the coefficient the carriers' own sign, and leave the Fermi level within 0.5 eV of the gap.", "Doping only moves the Fermi level in the static crystal's bands, which is crude at 10²¹ per cm³. Phonon drag and polarons are left out, and whether the crystal can be so doped or so heated isn't calculated.", "The remaining notes are on the crystal's structure and ground state.", "The gap in r²SCAN is typically 20 to 30% too narrow, by our tests."], "structure": {"cell": {"a": 9.151, "b": 3.649, "c": 9.948}, "sites": [["Ca", "4c", 0.0255, 0.25, 0.1568], ["Ca", "4c", 0.1755, 0.25, 0.5261], ["B", "4c", 0.2355, 0.25, 0.8246], ["N", "4c", 0.1533, 0.25, 0.9368], ["N", "4c", 0.3215, 0.25, 0.7178], ["F", "4c", 0.4593, 0.25, 0.105]], "relaxed_in": "r²SCAN", "starting_structure": "a calculated one from the Materials Project"}, "values": {"net_doping_per_cm3": [1e+18, 1e+19, 1e+20, 1e+21], "seebeck_coefficient_microvolt_per_K": {"300 K": [522, 325, 145, 34], "600 K": [612, 414, 222, 65], "900 K": [664, 466, 271, 100]}, "seebeck_coefficient_with_scattering_by_density_of_states_microvolt_per_K": {"300 K": [474, 278, 105, 1], "600 K": [558, 361, 171, 14], "900 K": [606, 408, 214, 36]}, "seebeck_coefficient_by_axis_microvolt_per_K": {"a": {"300 K": [522, 325, 145, 29], "600 K": [612, 415, 223, 63], "900 K": [663, 465, 270, 96]}, "b": {"300 K": [523, 326, 146, 37], "600 K": [614, 417, 225, 70], "900 K": [668, 470, 275, 104]}, "c": {"300 K": [519, 323, 142, null], "600 K": [606, 408, 216, 58], "900 K": [656, 458, 263, 94]}}, "conductivity_over_relaxation_time_1e18_per_ohm_m_s": {"300 K": [0.023, 0.23, 2.2, 18], "600 K": [0.021, 0.21, 2.1, 16], "900 K": [0.018, 0.18, 1.8, 13]}, "conductivity_over_relaxation_time_by_axis_1e18_per_ohm_m_s": {"a": {"300 K": [0.019, 0.19, 1.8, 15], "600 K": [0.018, 0.17, 1.7, 13], "900 K": [0.015, 0.15, 1.5, 11]}, "b": {"300 K": [0.033, 0.33, 3.3, 27], "600 K": [0.031, 0.31, 3.0, 24], "900 K": [0.027, 0.27, 2.7, 20]}, "c": {"300 K": [0.016, 0.16, 1.6, 11], "600 K": [0.015, 0.15, 1.4, 9.7], "900 K": [0.012, 0.12, 1.2, 8.2]}}, "fermi_level_below_the_valence_band_top_eV": {"300 K": [-0.09, -0.03, 0.05, 0.25], "600 K": [-0.24, -0.12, 0.01, 0.24], "900 K": [-0.42, -0.24, -0.05, 0.2]}, "conductivity_mass_in_electron_masses": {"300 K": [1.2, 1.2, 1.3, 1.6], "600 K": [1.3, 1.3, 1.4, 1.8], "900 K": [1.6, 1.6, 1.6, 2.1]}, "seebeck_mass_in_electron_masses": {"300 K": [1.2, 1.2, 1.3, 1.1], "600 K": [1.3, 1.3, 1.3, 1.1], "900 K": [1.2, 1.2, 1.2, 1.2]}, "highest_power_factor_over_relaxation_time_1e10_W_per_m_K2_s": {"300 K": 4.7, "600 K": 12, "900 K": 17}, "doping_at_that_power_factor_per_cm3": {"300 K": 1e+20, "600 K": 3e+20, "900 K": 4e+20}, "seebeck_coefficient_at_that_power_factor_microvolt_per_K": {"300 K": 137, "600 K": 153, "900 K": 168}, "gap_of_these_bands_eV": 4.13}, "ground_state": {"method": "r²SCAN", "program": "dft", "energy_above_hull_meV_per_atom": 0, "magnetic_order": "none"}, "notes_on_the_results": {"notes": ["The bands are r²SCAN's, corrected by a fit to HSE06's own levels at 38 k-points. Near the edges the fit misses a point that is left out of it by about 1 meV, on average.", "The bands have a gap of 4.13 eV, against a gap of 3.44 eV in r²SCAN with spin–orbit coupling.", "Within 0.3 eV of their top, the valence bands have maxima at Γ (one valley).", "The sums count the calculated bands' states within 1.2 eV of the band edges, with BoltzTraP2's limit on the Fermi function's argument (fd._FD_XMAX) set to 60. For the second set, our script finds the mean squared velocity at each energy in bins of 0.005 meV, on up to eight randomly shifted k-meshes.", "BoltzTraP2 interpolated the bands from 345 k-points that symmetry leaves distinct, and misses further points near the edges by about 1 meV. The crystal's lattice planes lie up to 9.9 Å apart, so each k-point near a band edge was put on a line of 12 across the zone, at right angles to those planes. As a check, the sums were repeated with lines of half as many, and with a Fourier series that is smoother from one line to the next, each time with other random shifts. That changes the given tables of Seebeck coefficients and conductivities by 5% or less, with a coefficient's size taken as at least 86 μV/K and at most 500. Any that it changes by over 5%, or doesn't give, is null, as is an axis's coefficient wherever its conductivity is. So is any mass or power factor that rests on one, or itself changes by over 10%, or whose best doping isn't settled."]}, "run_times": {"this_property": ["r²SCAN+SOC single point with band energies, 8 runs (24 atoms, 32 k-points): from 19 s (bands at 8 k-points) to 2.5 min (bands at 78 k-points) on 16 vCPUs, summing to 9.6 min.", "Gaussian-process model of a hybrid's correction to the bands, 3 runs: 1 to 2 s each on 4 vCPUs (AMD EPYC), summing to 4 s.", "HSE06+SOC single point with band energies, 2 runs (24 atoms, 12 k-points, light settings): 1.8 min (bands at 12 k-points) and 3.0 min (bands at 18 k-points) on 32 vCPUs (AMD EPYC).", "BoltzTraP2, band interpolation and Boltzmann transport, 3 runs (24 atoms, 12 bands): from 8 s to 13 s (both of those: 345 irreducible k-points) on 4 vCPUs (AMD EPYC), summing to 30 s.", "BoltzTraP2, band interpolation and search for valleys (24 atoms, 12 bands, 118 irreducible k-points): 2 s on 4 vCPUs (AMD EPYC).", "Together these used 5.1 vCPU-hours."]}}